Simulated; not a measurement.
{"formula": "NaAg3O2", "space_group": "Ibam", "property": "electric field gradients and quadrupole couplings", "method": {"name": "r²SCAN", "program": "dft", "known_error": "In our tests on 74 crystals, 83 quadrupole couplings of various elements lay typically 10% from the measured ones, and within 25% four times in five, though small ones can be far off."}, "notes": ["The gradients are for atoms at rest. Vzz is the tensor's principal value of largest size. A coupling is the size of eQVzz/h, for the isotope's tabulated quadrupole moment Q (Stone, IAEA, INDC(NDS)-0833, 2021). A site's number counts its element's sites in the structure's order.", "The remaining notes are on the crystal's structure and ground state.", "r²SCAN puts Cu's and Ag's filled d levels too high, so such a compound's gap is typically 0.8 to 1.5 eV too narrow, and can close."], "caution": "Some of these results are doubtful; see the notes after them.", "values": {"sites": {"Na": {"Vzz_1e21_V_per_m2": -0.63, "asymmetry": 0.24, "Vzz_axis": "along c", "isotope": "23Na", "quadrupole_coupling_size_MHz": 1.59, "highest_NQR_line_MHz": 0.801}, "Ag1": {"Vzz_1e21_V_per_m2": -18.5, "asymmetry": 0.18}, "Ag2": {"Vzz_1e21_V_per_m2": -18.6, "asymmetry": 0.2}, "O": {"Vzz_1e21_V_per_m2": 3.28, "asymmetry": 0.96, "isotope": "17O", "quadrupole_coupling_size_MHz": 2.03, "highest_NQR_line_MHz": 0.541}}}, "structure": {"cell": {"a": 6.115, "b": 10.451, "c": 5.953}, "sites": [["Na", "4a", 0, 0, 0.25], ["Ag", "4d", 0.5, 0, 0], ["Ag", "8e", 0.25, 0.25, 0.25], ["O", "8j", 0.2107, 0.1103, 0]], "relaxed_in": "r²SCAN", "starting_structure": "a measured one from the Crystallography Open Database"}, "ground_state": {"method": "r²SCAN", "program": "dft", "energy_above_hull_meV_per_atom": 0, "magnetic_order": "none"}, "notes_on_the_results": {"notes": ["Where the asymmetry is near 1, Vzz's sign and axis say little."]}, "run_times": {"this_property": ["r²SCAN single point with electric field gradients (12 atoms, 200 k-points): 21 s on 4 vCPUs (AMD EPYC)."]}}